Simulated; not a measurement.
{"material": "amorphous SiO₂/largely crystalline HfO₂ with an oxide layer of 75% Mo and 25% Ge", "family": "dipole layers between amorphous silica and largely crystalline hafnia", "design": {"dopant": "Ge", "codopant": "Mo", "share": 75}, "added_cations_1e14_per_cm2": {"Ge": 1.81, "Mo": 5.44}, "method": "Learned potentials made this structure. NEP89 quenched the two films, and PET-MAD relaxed them, and then, with every mass set to 25 u, melted the middle of the stack at 5000 K, held it at 3200 K for 4.5 ps, cooled it to 1400 K in 9 ps and then to 100 K, and relaxed it. r²SCAN at 500 eV (PAW, Γ point, dipole correction) then relaxed it for up to 12 steps, towards 0.12 eV/Å. Atoms tagged 0 stayed where the potentials put them, and those tagged 2 moved as one body. The undoped stacks' and crystalline oxides' values were calculated beforehand in the DFT code, with the same PAW files. A threshold shift is the vacuum step of a blank, which is the same stack with a layer of HfO₂, less this stack's.", "check_against_measurements": "This method missed its check: for six elements, differences between mean shifts were 0.32 V off, where 0.25 was allowed and predicting no change gives 0.44. That supports a large change's direction, and not its size. The other quantities are unchecked. No measured shift was compared for Ge. No measured shift was compared for Mo.", "limits": "There is no silicon channel, gate metal or fixed charge, and the layer was put at the interface by hand. The potentials have no explicit long-range electrostatics. PET-MAD's energies favour large dipoles more than r²SCAN's do, so it probably exaggerates differences between layers. The slab's free faces can set its gap. The melt's height is fixed by an assumed volume for each oxide, which the added thickness mostly repeats.", "note": "This is one small glass. Its step scatters from glass to glass by 0.6 to 1.2 V, depending on the layer, so only the mean of many is a prediction. A state's shares are as the DFT code divides it among the atoms, and another division would give other shares.", "zero_of_the_shifts": "The blank only adds HfO₂ to HfO₂, which should shift nothing, yet its vacuum step lies 0.26 ± 0.05 V from that of the stack with no layer, for an unknown cause. So the zero of these shifts is unsure by about that much, and those from the blank were mostly more negative than the measured ones. This layer's mean shift is negative from the blank and positive from the stack with no layer, so the calculation doesn't show which way it moves a threshold.", "threshold_shift_of_all_cells_V": {"mean": -0.179, "standard_error": 0.084, "cells": 123, "mean_from_the_stack_with_no_layer": 0.086}, "r2SCAN": {"vacuum_step_hafnia_less_silica_eV": -1.265, "slab_gap_eV": 2.328, "highest_filled_state_shares": {"O": 0.95, "Si": 0.0, "Hf": 0.05, "Ge": 0.0, "Mo": 0.0}, "lowest_empty_state_shares": {"O": 0.38, "Si": 0.01, "Hf": 0.0, "Ge": 0.01, "Mo": 0.6}, "threshold_shift_V": -0.63, "largest_force_left_eV_per_angstrom": 0.11, "dopants": {"Ge": {"effective_coordination_number": 4.48, "oxygen_bond_angstrom": 1.797, "share_of_its_oxygens_on_Si": 0.0, "share_of_its_oxygens_on_Hf": 0.67}, "Mo": {"effective_coordination_number": 4.22, "oxygen_bond_angstrom": 1.803, "share_of_its_oxygens_on_Si": 0.17, "share_of_its_oxygens_on_Hf": 0.33}}, "Si_O_Si_bridges": 46, "oxygens_on_one_Si": 4, "O_O_bonds": 0}, "structure_from_the_learned_potentials": {"cell_angstrom": [10.5, 10.5, 30.0], "elements": "O O O O Si Si O Si Si Si Si O O Si O O O O Si O O O Si O O O Si Si O Si Si Si Si O O O O Si O O O Si O Si O O O O Si O O O O O O Si Si O Si O O O O O Si O O O O Si O O Hf O O O O O O O O O O O O O O Hf O Hf O Hf O O Hf O O O O O Hf Hf O Hf O O O O O Hf O Hf Hf Hf O Hf O Hf O Hf O O O O O O Hf Hf Hf O Hf O O O Hf Hf Hf O O O O Hf Hf O O O O O Ge O O O O Mo O O O O Mo O O O Mo O O Mo O Ge O Mo O O Mo O", "tags": "111001101011111101001001001001000101011101111011100000110100111010100101112111121122211222112212121121212222222112221212121211122212112121121112111111111111111111111111111111", "positions_angstrom": [[1.289, 3.354, 10.422], [0.257, 6.888, 12.99], [1.104, 4.396, 12.849], [1.158, 9.436, 7.086], [10.282, 9.322, 7.892], [6.836, 6.492, 11.861], [4.6, 1.784, 12.176], [3.871, 9.848, 6.4], [0.921, 3.058, 11.988], [7.702, 5.45, 6.351], [4.002, 0.138, 9.29], [4.299, 6.905, 10.689], [1.03, 5.952, 10.666], [9.322, 7.592, 12.971], [6.392, 8.049, 11.752], [9.867, 2.714, 12.236], [6.388, 6.367, 6.152], [9.388, 8.91, 12.007], [8.786, 3.986, 8.744], [4.925, 8.612, 6.23], [10.219, 4.689, 8.82], [4.45, 1.598, 8.721], [5.206, 7.167, 6.913], [9.023, 0.828, 10.827], [5.641, 7.363, 8.478], [8.546, 9.056, 5.312], [4.232, 6.775, 12.332], [4.771, 2.083, 7.208], [7.656, 3.997, 5.617], [1.106, 4.746, 9.592], [1.164, 9.407, 5.474], [3.706, 4.853, 7.808], [9.131, 0.048, 5.715], [4.818, 4.894, 8.983], [3.899, 6.18, 6.872], [8.334, 3.355, 10.147], [9.299, 10.493, 7.344], [8.588, 2.296, 11.357], [6.534, 0.004, 12.021], [3.879, 5.266, 14.673], [9.624, 7.906, 7.431], [9.184, 9.736, 10.605], [4.279, 8.029, 13.39], [6.083, 1.373, 12.721], [5.197, 9.758, 9.923], [0.422, 7.996, 5.066], [2.973, 0.429, 10.514], [6.765, 5.884, 10.371], [5.374, 6.264, 9.633], [3.931, 3.467, 6.976], [6.352, 2.299, 7.076], [4.395, 0.877, 6.165], [0.125, 0.099, 5.008], [2.744, 9.601, 5.215], [4.866, 5.713, 17.171], [3.178, 0.992, 12.035], [9.46, 7.758, 5.796], [7.763, 9.283, 9.966], [7.792, 2.586, 6.422], [8.871, 6.288, 5.575], [5.554, 5.838, 12.65], [7.245, 2.408, 12.261], [8.322, 6.413, 12.422], [8.246, 1.367, 5.433], [6.429, 9.397, 10.875], [8.867, 2.793, 7.633], [1.917, 1.897, 12.459], [2.251, 5.004, 8.507], [7.91, 5.144, 7.957], [1.264, 5.886, 12.271], [3.472, 9.816, 7.988], [10.353, 9.427, 9.513], [2.133, 2.666, 19.693], [0.53, 9.647, 21.219], [1.548, 9.626, 24.989], [2.887, 0.029, 15.674], [8.533, 9.641, 21.42], [6.694, 6.254, 14.967], [5.861, 6.196, 21.052], [6.79, 6.128, 24.992], [2.694, 9.745, 18.195], [7.051, 2.485, 17.491], [1.862, 7.876, 23.172], [9.605, 9.631, 24.939], [9.602, 6.135, 24.947], [0.3, 0.747, 16.255], [0.547, 2.728, 21.035], [5.642, 0.878, 24.56], [4.392, 4.385, 22.979], [8.234, 6.131, 23.47], [3.666, 1.32, 19.205], [4.735, 7.859, 20.797], [4.392, 0.878, 22.974], [7.118, 4.38, 23.176], [2.116, 6.051, 19.742], [7.117, 0.879, 23.176], [3.32, 6.241, 21.355], [4.348, 6.138, 24.937], [8.509, 6.106, 21.299], [6.176, 7.999, 19.335], [5.646, 4.38, 24.564], [7.255, 2.427, 19.536], [7.116, 7.88, 23.178], [4.907, 4.395, 20.884], [1.865, 0.878, 23.172], [9.644, 0.88, 22.986], [9.604, 2.629, 24.941], [6.791, 9.63, 24.992], [1.863, 4.382, 23.166], [2.98, 9.627, 23.456], [4.349, 9.631, 24.929], [9.988, 0.938, 20.893], [4.714, 0.859, 20.865], [0.4, 0.878, 24.567], [9.644, 4.382, 22.987], [5.642, 7.879, 24.564], [3.674, 7.309, 19.03], [0.4, 4.379, 24.568], [3.23, 9.597, 21.009], [0.398, 7.877, 24.57], [2.238, 2.269, 17.46], [1.546, 6.124, 24.99], [6.516, 4.388, 19.47], [1.547, 2.632, 24.983], [8.65, 0.78, 19.424], [5.828, 2.565, 21.06], [7.382, 6.294, 19.526], [2.983, 6.13, 23.459], [8.232, 9.63, 23.468], [4.35, 2.63, 24.928], [9.883, 4.447, 20.788], [6.791, 2.629, 24.988], [1.176, 7.97, 19.58], [1.986, 5.993, 17.544], [8.234, 2.629, 23.466], [10.009, 7.871, 20.926], [2.981, 2.631, 23.454], [8.538, 2.768, 21.159], [5.791, 9.598, 21.237], [9.645, 7.876, 22.986], [8.712, 8.019, 19.445], [0.02, 4.967, 17.393], [7.346, 9.615, 19.81], [4.392, 7.878, 22.976], [8.732, 4.904, 16.046], [7.219, 10.414, 16.632], [6.06, 1.11, 14.315], [7.476, 6.979, 17.363], [3.514, 6.863, 17.321], [4.866, 1.182, 16.828], [0.538, 3.676, 15.796], [9.103, 5.179, 18.962], [3.176, 10.28, 13.097], [8.451, 6.649, 15.964], [5.852, 3.473, 15.439], [1.572, 8.484, 14.393], [3.701, 8.033, 16.051], [9.688, 2.844, 17.859], [6.729, 1.437, 16.084], [8.825, 7.855, 14.505], [0.576, 6.067, 21.116], [3.434, 4.363, 19.545], [3.125, 9.027, 14.502], [8.439, 1.998, 15.304], [0.93, 4.376, 19.192], [3.203, 0.804, 17.32], [1.116, 0.786, 19.566], [1.821, 9.634, 19.853], [3.264, 2.516, 21.374], [10.01, 2.245, 16.224], [2.767, 6.249, 12.59], [6.152, 0.732, 19.377], [5.362, 5.133, 15.471], [10.076, 6.871, 16.754]]}, "structure_after_r2SCAN": {"cell_angstrom": [10.5, 10.5, 30.0], "elements": "O O O O Si Si O Si Si Si Si O O Si O O O O Si O O O Si O O O Si Si O Si Si Si Si O O O O Si O O O Si O Si O O O O Si O O O O O O Si Si O Si O O O O O Si O O O O Si O O Hf O O O O O O O O O O O O O O Hf O Hf O Hf O O Hf O O O O O Hf Hf O Hf O O O O O Hf O Hf Hf Hf O Hf O Hf O Hf O O O O O O Hf Hf Hf O Hf O O O Hf Hf Hf O O O O Hf Hf O O O O O Ge O O O O Mo O O O O Mo O O O Mo O O Mo O Ge O Mo O O Mo O", "tags": "111001101011111101001001001001000101011101111011100000110100111010100101112111121122211222112212121121212222222112221212121211122212112121121112111111111111111111111111111111", "positions_angstrom": [[1.346, 3.385, 10.435], [0.469, 7.003, 12.989], [1.246, 4.45, 12.868], [1.158, 9.436, 7.086], [10.282, 9.322, 7.892], [7.001, 6.567, 11.826], [4.663, 1.824, 12.367], [3.871, 9.848, 6.4], [0.999, 3.122, 12.003], [7.702, 5.45, 6.351], [4.039, 0.133, 9.293], [4.418, 6.92, 10.761], [1.185, 5.98, 10.701], [9.514, 7.672, 12.932], [6.561, 8.113, 11.677], [9.924, 2.879, 12.247], [6.388, 6.367, 6.152], [9.533, 8.984, 11.976], [8.786, 3.986, 8.744], [4.925, 8.612, 6.23], [10.207, 4.718, 8.908], [4.45, 1.598, 8.721], [5.206, 7.167, 6.913], [9.194, 0.912, 10.9], [5.641, 7.363, 8.478], [8.546, 9.056, 5.312], [4.405, 6.835, 12.412], [4.771, 2.083, 7.208], [7.656, 3.997, 5.617], [1.133, 4.776, 9.619], [1.164, 9.407, 5.474], [3.706, 4.853, 7.808], [9.131, 0.048, 5.715], [4.818, 4.917, 8.994], [3.899, 6.18, 6.872], [8.33, 3.348, 10.135], [9.299, 10.493, 7.344], [8.67, 2.367, 11.38], [6.532, 0.049, 12.05], [4.23, 5.585, 14.82], [9.624, 7.906, 7.431], [9.293, 9.832, 10.605], [4.467, 8.141, 13.397], [6.191, 1.425, 12.805], [5.279, 9.779, 9.878], [0.422, 7.996, 5.066], [3.099, 0.448, 10.587], [6.838, 5.896, 10.365], [5.424, 6.269, 9.65], [3.931, 3.467, 6.976], [6.352, 2.299, 7.076], [4.395, 0.877, 6.165], [0.125, 0.099, 5.008], [2.744, 9.601, 5.215], [5.366, 5.966, 17.253], [3.253, 1.032, 12.107], [9.46, 7.758, 5.796], [7.854, 9.469, 9.96], [7.792, 2.586, 6.422], [8.871, 6.288, 5.575], [5.77, 5.951, 12.716], [7.321, 2.45, 12.264], [8.506, 6.508, 12.364], [8.246, 1.367, 5.433], [6.511, 9.488, 10.855], [8.867, 2.793, 7.633], [1.967, 1.934, 12.473], [2.251, 5.004, 8.507], [7.91, 5.144, 7.957], [1.452, 5.942, 12.303], [3.472, 9.816, 7.988], [10.425, 9.472, 9.499], [2.738, 3.056, 19.709], [1.123, 10.062, 21.279], [2.164, 10.053, 25.029], [3.343, 0.253, 15.718], [9.137, 10.055, 21.446], [7.121, 6.314, 15.014], [6.454, 6.6, 21.093], [7.406, 6.555, 25.032], [3.267, 10.073, 18.272], [7.527, 2.798, 17.487], [2.478, 8.302, 23.212], [10.221, 10.058, 24.979], [10.218, 6.562, 24.986], [0.756, 1.248, 16.118], [1.158, 3.131, 21.064], [6.259, 1.305, 24.6], [5.008, 4.812, 23.019], [8.85, 6.558, 23.51], [4.225, 1.682, 19.246], [5.334, 8.268, 20.843], [5.008, 1.305, 23.014], [7.734, 4.807, 23.216], [2.691, 6.444, 19.803], [7.733, 1.306, 23.216], [3.916, 6.653, 21.396], [4.964, 6.565, 24.977], [9.109, 6.53, 21.337], [6.764, 8.41, 19.381], [6.262, 4.806, 24.603], [7.836, 2.839, 19.544], [7.732, 8.307, 23.218], [5.491, 4.795, 20.917], [2.481, 1.305, 23.212], [10.26, 1.306, 23.026], [10.22, 3.056, 24.98], [7.407, 10.057, 25.032], [2.479, 4.809, 23.206], [3.596, 10.054, 23.496], [4.965, 10.058, 24.969], [10.578, 1.352, 20.93], [5.308, 1.273, 20.892], [1.016, 1.304, 24.607], [10.26, 4.809, 23.027], [6.258, 8.306, 24.604], [4.27, 7.676, 19.076], [1.016, 4.805, 24.607], [3.825, 10.006, 21.062], [1.014, 8.304, 24.61], [2.848, 2.621, 17.452], [2.162, 6.551, 25.03], [7.083, 4.795, 19.486], [2.163, 3.058, 25.023], [9.239, 1.2, 19.458], [6.434, 2.977, 21.083], [7.956, 6.696, 19.576], [3.599, 6.556, 23.498], [8.848, 10.057, 23.508], [4.966, 3.057, 24.968], [10.478, 4.843, 20.834], [7.407, 3.056, 25.027], [1.765, 8.367, 19.656], [2.514, 6.418, 17.595], [8.85, 3.056, 23.506], [10.591, 8.278, 20.966], [3.598, 3.058, 23.494], [9.135, 3.185, 21.185], [6.392, 10.012, 21.273], [10.261, 8.303, 23.026], [9.302, 8.419, 19.468], [0.566, 5.35, 17.441], [7.936, 10.027, 19.845], [5.008, 8.305, 23.016], [9.21, 5.128, 16.162], [7.824, 10.755, 16.657], [6.416, 1.219, 14.391], [7.916, 7.267, 17.388], [4.084, 7.198, 17.389], [5.41, 1.348, 16.896], [1.062, 4.106, 15.808], [9.672, 5.553, 19.013], [3.179, 10.313, 13.161], [8.869, 6.86, 15.996], [6.106, 3.608, 15.477], [1.944, 8.462, 14.756], [4.332, 8.342, 16.108], [10.203, 3.226, 17.846], [7.24, 1.73, 16.076], [9.073, 7.998, 14.466], [1.164, 6.464, 21.165], [4.011, 4.768, 19.578], [3.439, 9.162, 14.62], [8.85, 2.405, 15.246], [1.505, 4.762, 19.216], [3.732, 1.099, 17.338], [1.687, 1.179, 19.595], [2.407, 10.037, 19.918], [3.878, 2.945, 21.399], [10.446, 2.726, 16.163], [2.954, 6.261, 12.685], [6.74, 1.142, 19.412], [5.731, 5.305, 15.554], [10.519, 7.176, 16.704]]}, "run_times": ["melt and quench of 2 cells with the learned potential PET-MAD, 64 runs (174 atoms): 3,781 to 7,024 s each on 4 vCPUs (AMD EPYC, Intel Xeon).", "r²SCAN relaxation, 128 runs (174 atoms): 132 to 1,080 s each on 16 vCPUs (AMD EPYC, Intel Xeon).", "HSE06 single point, 3 runs (174 atoms): 662 to 1,084 s each on 16 vCPUs (AMD EPYC, Intel Xeon)."]}